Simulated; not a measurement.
{"formula": "LiBaGaO3", "space_group": "Cmcm", "property": "band gap", "method": {"name": "HSE06, without phonons or spin–orbit coupling, but for the values that name the coupling", "program": "dft", "known_error": "In our tests on crystals other than halides to which it gave 4 to 6 eV, HSE06 missed 14 measured band gaps by 0.4 eV on average, nearly always too narrow, and 28 edges of absorption by as much, either way."}, "notes": ["Coordinates of k are in the reciprocal axes of the conventional cell."], "structure": {"cell": {"a": 5.522, "b": 10.061, "c": 5.452}, "sites": [["Li", "4c", 0, 0.07, 0.25], ["Ba", "4c", 0, 0.7749, 0.25], ["Ga", "4c", 0, 0.4492, 0.25], ["O", "4c", 0, 0.2631, 0.25], ["O", "8e", 0.2629, 0, 0]], "relaxed_in": "r²SCAN", "starting_structure": "a calculated one from the Alexandria database"}, "values": {"band_gap_eV": 4.89, "gap_type": "direct", "valence_top_at": "zone-boundary point k = (0, 1, 0)", "conduction_bottom_at": "zone-boundary point k = (0, 1, 0)", "least_direct_gap_eV": 4.89, "band_gap_with_spin_orbit_eV": 4.89}, "ground_state": {"method": "r²SCAN", "program": "dft", "energy_above_hull_meV_per_atom": 32, "band_gap_eV": 3.98, "magnetic_order": "none"}, "notes_on_the_results": {"notes": ["The valence bands are as high at Γ, to within 0.01 eV.", "Spin–orbit coupling doesn't change the gap in r²SCAN on this structure, and so is taken not to change HSE06's."]}, "run_times": {"this_property": ["HSE06 single point with band energies (12 atoms, 36 k-points, bands at 4 k-points): 15 s on 16 vCPUs (Intel Xeon).", "r²SCAN+SOC single point with band energies (12 atoms, 72 k-points, with a search for the band edges over many further k-points): 5 s on 16 vCPUs (AMD EPYC).", "Together these used 5.3 vCPU-minutes.", "Of these, the runs added for a study of the band edges with spin–orbit coupling (methods run: r²SCAN+SOC) used 80 vCPU-seconds.", "A calculation may also rest on runs that weren't added for it."]}}